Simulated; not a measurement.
{"formula": "SbTe", "space_group": "Imm2", "property": "Bader charges", "method": {"name": "r²SCAN+rVV10, with Bader's analysis of the density", "program": "our DFT code", "known_error": "In our tests on over 100 crystals, our DFT code's and VASP's mean charges of an element differed by 0.01 e in the median, and by about 0.3 e at most, in perchlorates, where our DFT code's match a calculation with all the electrons."}, "notes": ["A Bader charge is not an oxidation state: in a salt it's usually smaller, and in an alloy it also counts how the atoms share the space.", "Our own script averages the atoms' charges, and gives any maximum of the density on a bond between two like atoms of a non-metal or metalloid to those atoms.", "Electrons between the atoms, as in an electride, count as an atom's unless the density has a maximum there.", "The values leave out spin–orbit coupling."], "caution": "The crystal's structure or ground state is in some doubt; see the notes after the results.", "structure": {"cell": {"a": 4.187, "b": 15.042, "c": 4.277}, "sites": [["Sb", "4d", 0, 0.0975, 0], ["Te", "4d", 0, 0.3601, 0.0517]], "relaxed_in": "r²SCAN+rVV10", "starting_structure": "a calculated one from the Alexandria database"}, "values": {"mean_charges_e": {"Sb": 0.35, "Te": -0.35}, "mean_basin_volumes_Å3": {"Sb": 29.4, "Te": 38.0}}, "ground_state": {"method": "r²SCAN+rVV10", "program": "our DFT code", "energy_above_hull_meV_per_atom": 72, "magnetic_order": "none"}, "notes_on_the_results": {"notes": ["The remaining notes are on the crystal's structure and ground state.", "Another structure of this formula, one from the Materials Project in space group P-3m1, lies 69 meV per atom below the crystal.", "The ground state's bands, in r²SCAN+rVV10, touch or overlap only slightly, and that functional can close a real gap."]}, "run_times": {"this_property": ["Our DFT code, r²SCAN+rVV10 single point with Bader charges (4 atoms, 288 k-points): 24 s on 4 vCPUs (AMD EPYC)."]}}